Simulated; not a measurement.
{"formula": "BaFeF4", "space_group": "Cmc2_1", "property": "the electronic and static permittivities, Born charges and optical vibrations at Γ", "method": {"name": "the dielectric response, starting from the crystal as relaxed in BLYP", "program": "our DFT code", "run_in": "BLYP", "as_run": ["Our DFT code calculated the response to a field and the vibrations at Γ by perturbation theory in BLYP, for the relaxed crystal, in its magnetic order and averaged over that order's domains."], "by_quantity": ["birefringence: BLYP, of the electrons alone, at long wavelengths; in size", "refractive index: BLYP, of the electrons alone, at long wavelengths"], "in_general": "Perturbation theory gives the electronic permittivity and, except in most magnets, the Born charges. Where it can't take the ground state's functional, another stands in. Harmonic vibrations give the ions' part. Against measurements, r²SCAN's electronic permittivity was typically 5% off (HSE06's 2%), at worst 31% high or 66% low, and the top frequency 3%. Across 120 crystals, r²SCAN's static permittivity was typically 4% off below 20, and 21% above. Our DFT code gives the electrons' response and force constants. A repeat uses VASP. Our own scripts take slopes where runs give only forces or Berry phases, impose symmetry and sum rules, find the modes, and apply Gonze and Lee's formulas.", "caveats": ["In our tests r²SCAN's ε∞ was 7% above measurement in GaAs, but 29% in Cu₂O, whose band edge has d states."]}, "notes": ["Our DFT code calculated the response to a field and the vibrations at Γ by perturbation theory in BLYP, for the relaxed crystal, in its magnetic order and averaged over that order's domains."], "caution": "Some of these results are doubtful; see the notes after them.", "structure": {"cell": {"a": 4.35, "b": 15.318, "c": 5.919}, "sites": [["Ba", "4a", 0, 0.1537, 0], ["Fe", "4a", 0, 0.4143, 0.0389], ["F", "4a", 0, 0.085, 0.5548], ["F", "4a", 0, 0.305, 0.2342], ["F", "4a", 0, 0.329, 0.7633], ["F", "4a", 0, 0.4696, 0.3945]], "relaxed_in": "BLYP", "starting_structure": "a measured one from the Crystallography Open Database"}, "values": {"electronic_permittivity": 2.68, "static_permittivity": 13.7, "refractive_index": 1.637, "birefringence": 0.084, "lowest_optical_vibration_at_Γ_in_cm⁻¹": 49, "highest_vibration_at_Γ_without_the_longitudinal_shift_in_cm⁻¹": 447, "highest_vibration_at_Γ_with_the_longitudinal_shift_in_cm⁻¹": 482}, "notes_on_the_results": {"notes": ["Electronic permittivity ε∞, with the ions held: 2.83 along a, 2.55 along b and 2.65 along c, with a mean of 2.68. Well below the gap and above the vibrations, the mean gives a refractive index of 1.637, and the birefringence is 0.084. In BLYP, whose gaps are usually too narrow, the least direct gap is only 0.51 eV, so the index and the figures that follow from it may be too large. In our tests r²SCAN's ε∞ was 7% above measurement in GaAs, but 29% in Cu₂O, whose band edge has d states.", "Born charges in e, as means over directions: Ba +2.67 (principal values +2.35, +2.82 and +2.84), Fe +2.28 (principal values +2.12, +2.23 and +2.50), F1 −1.22 (principal values −1.90, −1.02 and −0.74), F2 −1.29 (principal values −1.53, −1.23 and −1.11), F3 −1.28 (principal values −1.57, −1.20 and −1.06), F4 −1.17 (principal values −1.70, −0.95 and −0.85). For a shift and a field along c they are +2.70, +2.21, −0.95, −1.24, −1.48 and −1.24.", "Static permittivity, with the ions free and the cell held: 10.2 along a, 18.6 along b and 12.4 along c, with a mean of 13.7. Of the 11.1 that the ions add to the mean, 3.62 comes from the vibration at 49 cm⁻¹ (kinetic energy 59% Ba and 31% F) and 1.44 from that at 194 cm⁻¹ (63% F and 35% Fe). The polar vibrations' mean frequency, weighted by what each adds and taken over inverse squares, is 73 cm⁻¹.", "Optical vibrations at Γ, without the longitudinal shift, run from 49 to 447 cm⁻¹, and number 33. The lowest one's kinetic energy is 59% Ba and 31% F, and the highest one's 87% F and 13% Fe. With the field that a long polar wave brings, the highest frequency in any direction is 482 cm⁻¹, and that vibration's kinetic energy is 72% F and 28% Fe."], "on_the_method": {"caveats": ["In BLYP, whose gaps are usually too narrow, the least direct gap is only 0.51 eV, so the index and the figures that follow from it may be too large."]}}, "run_times": {"this_calculation": ["Our DFT code, BLYP DFPT Γ-point phonons, permittivity and Born charges with their ground state (24 atoms, 120 k-points, 480-point k-mesh for the field's response in a reduced basis, spin-polarised): 57 min on 32 vCPUs (Intel Xeon)."]}}